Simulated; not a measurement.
{"formula": "Rb3Pb2PaO6", "space_group": "P-3m1", "property": "relaxed structure and formation energy", "method": {"name": "r²SCAN", "program": "dft", "known_error": "On compounds of Pa to Cm in our tests, with or without rVV10, it missed over 50 measured formation enthalpies by 0.07 to 0.08 eV per atom and 147 volumes by 2.2% on average. Its competing phases and elements may have used any of our builds. Put on one zero, their energies agreed within 0.13 meV per atom in nine of ten, but about one magnetic run in fifty ended in another state."}, "notes": ["A learned potential took the relaxation's first steps, and DFT finished it. No distortion of lower symmetry was looked for, except any that an order of spins or orbitals brings, so the crystal may be unstable against one.", "The values with spin–orbit coupling rest on a further run, with no atom moved. All the others leave it out. With Pa to Cm we haven't tested the coupling's effect on the formation energy against measurement, and it can differ much between functionals and between programs.", "The hull is built from a list of measured and predicted phases of these elements, in the same method. Most of those were relaxed by a learned potential and then loosely by DFT, which in a few left the potential's cell as it was.", "In our tests the cohesive energies of Th to Cm missed by up to 1 eV per atom.", "Without spin–orbit coupling, which lowers free atoms of Tl, Pb, Bi and Po, the cohesive energy is too high.", "A label such as Rb1 counts that element's sites, in the structure's order.", "The formation energy is relative to bcc Rb, fcc Pb, tetragonal Pa and O₂ molecules.", "Our list of phases has no other structure of this formula, so none was compared.", "Few compounds of Pa have been made, so a missing competing phase is likelier than usual.", "Protactinium has no stable isotope, so this crystal is radioactive.", "Where empty 5f levels set the gap, that in r²SCAN can be far narrower than a hybrid functional's, and we haven't tested it against measurement.", "With spin–orbit coupling a gap in r²SCAN is usually too narrow, so it needn't be nearer the real one than the gap without."], "structure": {"cell": {"a": 6.252, "c": 7.477}, "sites": [["Rb", "1a", 0, 0, 0], ["Rb", "2d", "1/3", "2/3", 0.3553], ["Pb", "2d", "1/3", "2/3", 0.8252], ["Pa", "1b", 0, 0, 0.5], ["O", "6i", 0.1633, 0.8367, 0.6709]], "relaxed_in": "r²SCAN", "before_relaxation": {"source": "a calculated one from the Alexandria database", "space_group": "P-3m1", "cell": {"a": 6.348, "c": 7.563}, "sites": [["Rb", "1a", 0, 0, 0], ["Rb", "2d", "1/3", "2/3", 0.3545], ["Pb", "2d", "1/3", "2/3", 0.821], ["Pa", "1b", 0, 0, 0.5], ["O", "6i", 0.1619, 0.8381, 0.6698]]}}, "values": {"formation_energy_eV_per_atom": -2.226, "energy_above_hull_meV_per_atom": 0, "cohesive_energy_eV_per_atom": 4.83, "band_gap_eV": 3.1, "gap_is_direct": false, "least_direct_gap_eV": 3.21, "density_g_per_cm3": 6.55, "volume_Å3_per_atom": 21.09, "magnetic_order": "none", "formation_energy_with_spin_orbit_eV_per_atom": -2.203, "band_gap_with_spin_orbit_eV": 2.99, "least_direct_gap_with_spin_orbit_eV": 3.08, "dimensions_of_bonding": 3, "is_polar": false, "nearest_neighbours_Å": {"Pb–O": 2.17, "Pa–O": 2.18, "Rb–O": 2.99}, "neighbours": {"Rb1": "6 O at 3.03 Å", "Rb2": "9 O (3 at 2.99 and 6 at 3.13 Å)", "Pb": "3 O at 2.17 Å [PbO₃ trigonal pyramid]", "Pa": "6 O at 2.18 Å [PaO₆ octahedron]", "O": "1 Pb at 2.17 Å, 1 Pa at 2.18 Å and 4 Rb (1 at 2.99, 1 at 3.03 and 2 at 3.13 Å)"}, "shortest_distances_of_other_pairs_Å": {"Rb–Pb": 3.51, "Rb–Pa": 3.74}, "lowest_mixture_of_other_formulas": [{"formula": "Rb2Pb2O3", "space_group": "I2_13", "share_of_atoms": 0.583, "formation_energy_eV_per_atom": -1.395, "structure_is_from": "the Materials Project"}, {"formula": "RbPaO3", "space_group": "Pm-3m", "share_of_atoms": 0.417, "formation_energy_eV_per_atom": -3.357, "structure_is_from": "the Materials Project"}], "energy_above_that_mixture_meV_per_atom": -14}, "notes_on_the_results": {"notes": ["Through its 3 O, Pb shares corners with 3 Pa. Through its 6 O, Pa shares corners with 6 Pb. That count leaves out Rb.", "The relaxed crystal is itself among the listed phases, one from Alexandria.", "No moments survive from a start with parallel spins.", "The band gap is indirect, from a point near k = (0, 0.39, 0.38) to H. The least direct gap lies at a point near k = (0.42, 0.17, 0.5). Here k is in the reciprocal axes of the conventional cell."]}, "run_times": {"relaxation_and_ground_state": ["The learned potential PET-MAD, first guess at the structure, which DFT may not use (12 atoms): 10 s on 4 vCPUs (AMD EPYC).", "r²SCAN single point, 3 runs (12 atoms): from 12 s (36 k-points) to 13 s (144 k-points) on 4 vCPUs (Intel Xeon), summing to 38 s.", "r²SCAN relaxation (12 atoms, 36 k-points, 5 steps): 17 s on 4 vCPUs (Intel Xeon).", "r²SCAN single point with band energies, 4 runs (12 atoms, 36 k-points): from 12 s (bands at 12 k-points) to 18 s (bands at 39 k-points) on 4 vCPUs (Intel Xeon), summing to 60 s.", "r²SCAN+SOC single point with band energies, 2 runs (12 atoms, 36 k-points): 15 s (bands at 11 k-points) and 20 s (with a search for the band edges over many further k-points) on 16 vCPUs (Intel Xeon).", "Together these used 18 vCPU-minutes."]}}